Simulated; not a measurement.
{"formula": "YbAs", "space_group": "Fm-3m", "property": "the elastic constants, and the bulk, shear and Young's moduli", "method": {"name": "small strains, starting from the crystal as relaxed in r²SCAN+rVV10", "program": "our DFT code", "run_in": "r²SCAN+rVV10", "as_run": ["Our DFT code strained the relaxed crystal, in r²SCAN+rVV10."], "in_general": "The cell is strained slightly along each independent direction, its atoms are relaxed, and the elastic constants are read from the stresses, in the ground state's own method and magnetic order. The moduli are Hill's means for a dense polycrystal at 0 K. They say how a perfect crystal gives at first, and nothing of when it yields or breaks. Our DFT code, VASP or ABINIT gives the forces and stresses, and our own scripts fit the constants to them. Outside our DFT code they also relax the atoms, and they correct VASP's stress for its cutoff."}, "notes": ["Our DFT code strained the relaxed crystal, in r²SCAN+rVV10."], "caution": "Some of these results are doubtful; see the notes after them.", "values": {"bulk_modulus_in_GPa": null, "shear_modulus_in_GPa": null, "Young's_modulus_in_GPa": null}, "structure": {"cell": {"a": 5.746}, "sites": [["Yb", "4a", 0, 0, 0], ["As", "4b", 0.5, 0.5, 0.5]], "relaxed_in": "r²SCAN+rVV10", "starting_structure": "a measured one from the Crystallography Open Database"}, "notes_on_the_results": {"notes": ["Stiffness: no reliable result. The energy jumps in a strained cell, as it does where the electrons end in another state, so the stresses give no reliable elastic constants.", "A linear fit to the stresses all the same gives, in GPa, C₁₁ = 170, C₁₂ = 20.0, C₄₄ = 13.9 (atoms relaxed under strains of about 2%, averaged over magnetic domains). Hill's mean of those gives a bulk modulus of 69.9 GPa and a shear modulus of 29.4 GPa. These numbers may be far off, and don't count as results."]}, "run_times": {"this_calculation": ["Our DFT code, r²SCAN+rVV10 relaxation in a fixed cell for the elastic constants, 5 runs (4 atoms, 4,212 k-points, spin-polarised, 1 step): 43 s to 4.0 min each on 16 vCPUs, summing to 10 min."]}}